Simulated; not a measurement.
{"formula": "C10H14Cl6N4Sn", "space_group": "P-1", "property": "Bader charges", "method": {"name": "r²SCAN+rVV10, with Bader's analysis of the density", "program": "our DFT code", "known_error": "In our tests on over 100 crystals, our DFT code's and VASP's mean charges of an element differed by 0.01 e in the median, and by about 0.3 e at most, in perchlorates, where our DFT code's match a calculation with all the electrons."}, "notes": ["Sites are numbered by element in the order of the structure's list, and are given only where an element's atoms differ by 0.05 e or more.", "A Bader charge is not an oxidation state: in a salt it's usually smaller, and in an alloy it also counts how the atoms share the space.", "Our own script averages the atoms' charges, and gives any maximum of the density on a bond between two like atoms of a non-metal or metalloid to those atoms.", "The values leave out spin–orbit coupling.", "The remaining notes are on the crystal's structure and ground state.", "In a crystal of molecules, the gap in r²SCAN+rVV10 was typically 35 to 45% narrower than by G₀W₀ in our tests."], "values": {"mean_charges_e": {"Sn": 2.15, "C": 0.31, "N": -1.33, "H": 0.27, "Cl": -0.64}, "charges_of_unlike_sites_e": {"C1": 0.03, "C2": 0.48, "C3": 0.58, "C4": 0.02, "C5": 0.46, "N1": -1.3, "N2": -1.36, "H1": 0.1, "H2": 0.13, "H3": 0.47, "H4": 0.46, "H5": 0.14, "H6": 0.5, "H7": 0.12}, "mean_basin_volumes_Å3": {"Sn": 12.5, "C": 9.9, "N": 14.4, "H": 4.9, "Cl": 31.7}}, "structure": {"cell": {"a": 7.003, "b": 8.198, "c": 8.203, "alpha": 90.01, "beta": 87.67, "gamma": 66.37}, "sites": [["Sn", "1a", 0, 0, 0], ["C", "2i", 0.1997, 0.5057, 0.5922], ["C", "2i", 0.2387, 0.4126, 0.7337], ["C", "2i", 0.3212, 0.4276, 0.4485], ["C", "2i", 0.482, 0.2554, 0.4596], ["C", "2i", 0.484, 0.8285, 0.3943], ["N", "2i", 0.2878, 0.5119, 0.3069], ["N", "2i", 0.3944, 0.2493, 0.739], ["H", "2i", 0.0772, 0.6386, 0.5921], ["H", "2i", 0.1497, 0.4645, 0.8467], ["H", "2i", 0.1816, 0.639, 0.2983], ["H", "2i", 0.3811, 0.4555, 0.2076], ["H", "2i", 0.3604, 0.958, 0.3771], ["H", "2i", 0.4179, 0.1833, 0.8464], ["H", "2i", 0.4186, 0.8083, 0.6462], ["Cl", "2i", 0.0457, 0.066, 0.7129], ["Cl", "2i", 0.2165, 0.1554, 0.0881], ["Cl", "2i", 0.3105, 0.7215, 0.9696]], "relaxed_in": "r²SCAN+rVV10", "starting_structure": "a measured one from the Crystallography Open Database"}, "ground_state": {"method": "r²SCAN+rVV10", "program": "our DFT code", "energy_above_hull_meV_per_atom": 147, "magnetic_order": "none"}, "notes_on_the_results": {"notes": ["The remaining notes are on the crystal's structure and ground state.", "Its volume ends 5% smaller than in the measured structure from which it began. The calculation leaves out thermal and zero-point expansion."]}, "run_times": {"this_property": ["Our DFT code, r²SCAN+rVV10 single point with Bader charges (35 atoms, 120 k-points): 26 s on 16 vCPUs (Intel Xeon)."]}}